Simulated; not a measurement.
{"formula": "Ti2NiIr2AuAl2", "space_group": "P-4m2", "property": "optical response and colour of a metal", "method": {"name": "r²SCAN", "program": "dft", "known_error": "In our tests on 21 metals, its reflectance near 633 nm missed the measured one by 4 percentage points in the median, but by 19 to 28 in copper, TiN and AuAl₂, and in an earlier test by 38 in VN."}, "notes": ["The spectrum is that of independent particles, without local fields or spin–orbit coupling. The free electrons' damping isn't calculated, but taken as 0.1 eV. The transitions between bands are smeared by 0.1 eV, and their lifetimes, which would smooth peaks and dips, are left out.", "A reflectance is a flat surface's at normal incidence, and the colour is that of its mirror reflection in daylight. They and ε are means over polarisations. The film is free-standing and has that mean ε, and the sunlight is AM1.5G. The sphere is far smaller than the wavelength, and a value for a range is a mean over photon energy.", "These are the figures of the magnetic order that is given, and can change much with that order. The plasma energy and colour can be far off if the moments are false.", "The lowest plasmon is taken as the first energy at which ε₁ rises through zero with an ε₂ under 2, or under 5 if that zero is sharp. The strongest peak of energy loss can lie far higher. Over 8 eV ε₁ often grazes zero, so the plasmon can be many eV wide, and another zero could have counted. Its energy hasn't been tested against measurement.", "The remaining notes are on the crystal's structure and ground state.", "r²SCAN can give a metal moments that are too large, or that the real one lacks, and can choose the wrong order."], "caution": "The crystal's structure or ground state is in some doubt; see the notes after the results.", "values": {"unscreened_plasma_energy_of_free_electrons_eV": 1.66, "least_unscreened_plasma_energy_over_polarisations_eV": 1.56, "polarisation_of_plasmon_and_onset": "none, as they are those of the mean ε", "lowest_plasmon_eV": 16.57, "interband_onset_eV": null, "reflectance_percent": {"450 nm": 50, "550 nm": 50, "633 nm": 55, "650 nm": 56}, "permittivity_at_633_nm": {"ε1": 5.6, "ε2": 25}, "interband_ε2": {"0.5 eV": 37, "0.75 eV": 29, "1 eV": 31, "1.25 eV": 32, "1.5 eV": 33, "2 eV": 24, "3 eV": 20, "5 eV": 11}, "colour_CIELAB": {"L*": 77, "a*": 2, "b*": 1, "C*": 2}, "sunlight_absorbed_by_an_opaque_piece_percent": 45, "daylight_through_a_10_nm_film_percent": 20, "width_of_hyperbolic_range_eV": 0.0, "absorption_of_a_small_sphere_in_water_um2_per_um3": {"400 to 700 nm": 11, "700 to 1350 nm": 2.9}, "mean_interband_ε2_from_800_to_2500_nm": 32}, "structure": {"cell": {"a": 4.032, "c": 7.068}, "sites": [["Ti", "2g", 0, 0.5, 0.2335], ["Ni", "1a", 0, 0, 0], ["Ir", "1b", 0.5, 0.5, 0], ["Ir", "1d", 0, 0, 0.5], ["Au", "1c", 0.5, 0.5, 0.5], ["Al", "2g", 0, 0.5, 0.7665]], "relaxed_in": "r²SCAN", "starting_structure": "a calculated one from the Open Quantum Materials Database"}, "ground_state": {"method": "r²SCAN", "program": "dft", "energy_above_hull_meV_per_atom": 89, "magnetic_order": "ferromagnetic", "kind_of_order_is_decided_in_this_method": false}, "notes_on_the_results": {"notes": ["The free electrons' plasma energy is 1.66 eV (1.7 across c and 1.6 along c). The mean ε₁ first rises through zero at 0.16 eV, but with an ε₂ of 73 that is too damped to count as a plasmon. The lowest zero that is sharp, or has little loss, is the plasmon at 16.57 eV.", "Up to 8 eV, the mean ε₂ of the transitions between bands has a local peak of 33 at 1.4 eV. It is already over 1 at 0.3 eV, the lowest energy that is looked at, so no onset is given. A clear window, in which it stays under 1 just above the plasmon, is looked for only where the plasmon lies under 5 eV.", "At 633 nm, by axis, ε is 9.3 + 28i across c and −1.9 + 19i along c.", "The absorption of a small sphere of it in water has no strong, clear peak between 0.5 and 5 eV, but rises to 48 μm² per μm³ by 5 eV. The sphere's plasmon needs ε₁ near −3.5 and a small ε₂.", "From 3.20 eV to 3.94 eV, ε₁ is negative for one polarisation and positive for another, and that is the widest of several such stretches. But to count as hyperbolic it has to be larger in size than ε₂ in both, and no such range is 0.05 eV wide. Within that stretch it comes nearest at 3.56 eV, where ε is 2.2 + 17i across c and −2.4 + 19i along c.", "The remaining notes are on the crystal's structure and ground state.", "The magnetic order is undecided, since the lowest states are too close to rank with confidence."]}, "run_times": {"this_property": ["r²SCAN single point with independent-particle optics (8 atoms, 784 k-points, 196-point k-mesh for the optics, 114 bands, k·p interpolation between the k-points, spin-polarised): 2.8 min on 4 vCPUs (AMD EPYC)."]}}